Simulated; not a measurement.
{"formula": "ZnGa2SeS3", "space_group": "P1", "property": "lattice thermal conductivity", "of": {"temperature_K": 300}, "method": {"name": "the phonons' Boltzmann equation with three-phonon, four-phonon and isotope scattering, and wave-like tunnelling between branches, on forces from r²SCAN", "program": "The DFT code, phono3py 4.13 and FourPhonon 1.3, with our own scripts for the force constants", "known_error": "In our test of r²SCAN near 300 K on 44 crystals that are bonded in three dimensions, it lay typically 13% above single crystals' measured values and 50% above polycrystals', and one in ten was off by a factor of 2."}, "notes": ["Se and S are ordered here on sites with like surroundings, over which a real sample may mix them at random. The conductivity is the ordered model's. Scattering by disorder is left out, so the disordered alloy's may be several times lower, above all where it mixes unlike masses.", "The conductivity is a mean over directions, for the perfect lattice as it is at 0 K, whether or not that survives to this temperature.", "The force constants were fitted to the forces in 296 randomly displaced supercells, with Born charges found by perturbation theory with r²SCAN.", "The strongest bonds set the cubic forces' share, which says little of a loosely held atom.", "The carriers' medians are weighted by the heat that each mode carries, and that of the free path needn't be the product of the other two. These medians follow whichever modes still carry the heat, so more scattering can raise them.", "Branches are counted from the lowest at each wavevector.", "The phonons' mesh has 1,859 wavevectors, and a listed mode's share of the heat is that of all its equivalent wavevectors together. The modes nearest Γ also stand for the longer waves that the mesh misses, so their shares, and those of the lowest frequencies, depend on the mesh.", "Tunnelling between branches is in the conductivity, and is left out of the shares of the heat and of the medians.", "The grains' walls are taken to scatter every phonon. The values by axis within one grain include tunnelling.", "An element's sites are numbered in the order in which the structure lists them.", "Wavevectors q are in the reciprocal axes of the conventional cell.", "The remaining notes are on the crystal's structure and ground state.", "The gap in r²SCAN is typically 20 to 30% too narrow, by our tests."], "values": {"conductivity_W_per_m_K": 12, "conductivity_by_axis_W_per_m_K": {"a": 11, "b": 11, "c": 13}, "principal_conductivities_W_per_m_K": [10, 11, 15], "isotopically_pure_conductivity_W_per_m_K": 12, "conductivity_in_100_nm_grains_W_per_m_K": 5.1, "conductivity_by_axis_within_one_100_nm_grain_W_per_m_K": {"a": 4.5, "b": 4.6, "c": 5.7}, "frequency_below_which_heat_is_carried_in_100_nm_grains_cm-1": {"50%": 59, "90%": 96}, "percent_of_heat_by_the_lowest_three_branches_in_100_nm_grains": 87, "lattice_thermal_diffusivity_mm2_per_s": 7.0, "isochoric_heat_capacity_MJ_per_m3_K": 1.72, "heat_carriers": {"median_free_path_nm": 150, "median_speed_km_per_s": 2.7, "median_lifetime_ps": 52, "percent_of_heat_capacity_that_carries_half_the_heat": 0.97}, "frequency_below_which_heat_is_carried_cm-1": {"50%": 47, "90%": 77}, "percent_of_heat_by_frequency_cm-1": {"0 to 20": 11, "20 to 30": 15, "30 to 40": 14, "40 to 50": 17, "50 to 60": 15, "60 to 70": 14, "70 to 80": 6, "80 to 90": 3, "90 to 100": 1, "over 100": 4}, "percent_of_heat_by_branch": {"1": 37, "2": 29, "3": 28, "4": 1, "5": 1, "6": 1, "7 to 21": 3}, "modes_that_carry_the_most_heat": [{"branch": 3, "at": "q = (0, 1/13, 0)", "equivalent_wavevectors": 2, "frequency_cm-1": 24, "speed_km_per_s": 4.5, "lifetime_ps": 200, "percent_of_heat": 1.8}, {"branch": 3, "at": "q = (1/13, 0, 0)", "equivalent_wavevectors": 2, "frequency_cm-1": 24, "speed_km_per_s": 4.5, "lifetime_ps": 180, "percent_of_heat": 1.6}, {"branch": 1, "at": "q = (1/13, 0, 0)", "equivalent_wavevectors": 2, "frequency_cm-1": 13, "speed_km_per_s": 3.0, "lifetime_ps": 370, "percent_of_heat": 1.5}, {"branch": 1, "at": "q = (0, 1/13, 0)", "equivalent_wavevectors": 2, "frequency_cm-1": 12, "speed_km_per_s": 3.2, "lifetime_ps": 340, "percent_of_heat": 1.5}, {"branch": 3, "at": "q = (0, 0, 1/11)", "equivalent_wavevectors": 2, "frequency_cm-1": 25, "speed_km_per_s": 4.3, "lifetime_ps": 170, "percent_of_heat": 1.3}, {"branch": 3, "at": "q = (1/13, 0, −1/11)", "equivalent_wavevectors": 2, "frequency_cm-1": 28, "speed_km_per_s": 4.7, "lifetime_ps": 98, "percent_of_heat": 1.0}, {"branch": 1, "at": "q = (0, 1/13, −1/11)", "equivalent_wavevectors": 2, "frequency_cm-1": 13, "speed_km_per_s": 2.3, "lifetime_ps": 400, "percent_of_heat": 1.0}, {"branch": 3, "at": "q = (0, 1/13, −1/11)", "equivalent_wavevectors": 2, "frequency_cm-1": 29, "speed_km_per_s": 4.9, "lifetime_ps": 90, "percent_of_heat": 1.0}], "heat_capacity_weighted_anharmonic_linewidth_percent_of_frequency": 1.0, "cubic_forces_at_classical_thermal_displacements_percent_of_harmonic": 18, "four_phonon_percent_of_heat_carrying_phonons_scattering": 7, "tunnelling_percent_of_conductivity": 1}, "structure": {"cell": {"a": 5.367, "b": 5.395, "c": 6.439, "alpha": 113.85, "beta": 113.92, "gamma": 90.7}, "sites": [["Zn", "1a", 0, 0, 0], ["Ga", "1a", 0.5099, 0.4934, 0.0032], ["Ga", "1a", 0.7643, 0.2554, 0.5097], ["Se", "1a", 0.3805, 0.8648, 0.2775], ["S", "1a", 0.1361, 0.1239, 0.7465], ["S", "1a", 0.6237, 0.6164, 0.7463], ["S", "1a", 0.8846, 0.3821, 0.2589]], "relaxed_in": "r²SCAN", "starting_structure": "a calculated one from the Open Quantum Materials Database"}, "ground_state": {"method": "r²SCAN", "program": "dft", "energy_above_hull_meV_per_atom": 4, "magnetic_order": "none"}, "notes_on_the_results": {"notes": ["The direction of the lowest principal value lies 37° from a.", "The conductivity would be 7% higher without four-phonon scattering, and unchanged in the relaxation-time approximation.", "Our own correction for the longest sound waves, which phono3py's mesh samples poorly, gives 10% of the conductivity.", "By the fitted force constants, the lowest optical mode at Γ is 97 cm⁻¹, with 34% of its kinetic energy on Zn, 30% on Se, 22% on Ga (13% on Ga2) and 15% on S; and the lowest mode of the waves that double the cell, at q = (0, 1/2, 1/2), is 56 cm⁻¹, with 40% of its kinetic energy on Ga (24% on Ga2 and 16% on Ga1), 26% on Se, 18% on S and 16% on Zn. A mode can be low because its atoms are heavy, so these shares needn't show which atom is held most loosely.", "A separate calculation of its harmonic spectrum, by frozen waves, found no imaginary mode at its own wavevectors."]}, "run_times": {"this_property": ["Drawing of randomly displaced supercells: 2 s on 4 vCPUs (AMD EPYC).", "r²SCAN single point, 68 runs: from 8 s (21 atoms, 32 k-points) to 18 s (35 atoms, 24 k-points) on 16 vCPUs (AMD EPYC), summing to 11 min.", "r²SCAN single point, 232 runs: from 11 s (21 atoms, 12 k-points) to 30 s (28 atoms, 12 k-points) on 4 vCPUs, summing to 80 min.", "r²SCAN DFPT permittivity and Born charges with their ground state (7 atoms, 100 k-points, further k-points of its own for the field's response): 35 s on 16 vCPUs (AMD EPYC).", "phono3py and FourPhonon, phonon Boltzmann transport with three-phonon scattering and randomly sampled four-phonon processes, after a fit of force constants to given forces (7 atoms, 1,859 three-phonon q-points): 17 min on 16 vCPUs (AMD EPYC).", "Together these used 13 vCPU-hours."]}}